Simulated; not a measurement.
{"formula": "Ti4NbRu5", "space_group": "P4/mmm", "property": "plasma frequency and Fermi velocity", "method": {"name": "r²SCAN", "program": "The DFT code and BoltzTraP2 26.3.1", "known_error": "In our tests on 28 metals, its plasma frequencies missed the measured ones by 13% in the median and were mostly too high, most of all in the magnets Fe and FeSn, at 1.7 and 2.6 times the measured."}, "notes": ["BoltzTraP2 interpolated the bands from 16470 irreducible k-points. The sums over the Fermi surface are at 300 K, without spin–orbit coupling. The plasma frequency is Drude's, unscreened. All electrons are taken to have one mean free path λ, which isn't calculated. Correlations that make electrons heavier are left out."], "values": {"plasma_frequency_eV": 3.85, "rms_fermi_velocity_1e5_m_per_s": 4.94, "resistivity_times_mean_free_path_1e-16_ohm_m2": 17.9, "lowest_plasma_frequency_eV": 2.85, "highest_plasma_frequency_eV": 4.26, "resistivity_times_mean_free_path_along_best_axis_1e-16_ohm_m2": 14.9, "resistivity_times_mean_free_path_along_worst_axis_1e-16_ohm_m2": 30.5}, "structure": {"cell": {"a": 3.079, "c": 15.471}, "sites": [["Ti", "2g", 0, 0, 0.2045], ["Ti", "2g", 0, 0, 0.4015], ["Nb", "1a", 0, 0, 0], ["Ru", "1d", 0.5, 0.5, 0.5], ["Ru", "2h", 0.5, 0.5, 0.1058], ["Ru", "2h", 0.5, 0.5, 0.3021]], "relaxed_in": "r²SCAN", "starting_structure": "a calculated one from the Alexandria database"}, "ground_state": {"method": "r²SCAN", "program": "dft", "energy_above_hull_meV_per_atom": 8, "magnetic_order": "none"}, "notes_on_the_results": {"notes": ["The plasma frequency is 4.26 eV in the ab plane and 2.85 along c, with a root mean square of 3.85. On their own k-mesh, these sums have 0.34 states per eV and atom at the Fermi level.", "The resistivity times λ is 14.9 × 10⁻¹⁶ Ω m² in the ab plane and 30.5 along c, with a harmonic mean of 17.9."]}, "run_times": {"this_property": ["r²SCAN single point with band energies (10 atoms, 324 k-points, bands at 63 k-points): 18 s on 4 vCPUs (AMD EPYC).", "r²SCAN single point with band energies, 32 runs (10 atoms, 324 k-points): from 9 s (bands at 144 k-points) to 29 s (bands at 1,098 k-points) on 16 vCPUs (AMD EPYC), summing to 11 min.", "BoltzTraP2, band interpolation and Boltzmann transport, 5 runs (10 atoms): from 5 s (9 bands, 63 irreducible k-points) to 57 s (9 bands, 2,277 irreducible k-points) on 4 vCPUs (Intel Xeon), summing to 86 s.", "BoltzTraP2, band interpolation and Boltzmann transport, 2 runs (10 atoms): 5.3 min (10 bands, 6,045 irreducible k-points) and 26 min (11 bands, 16,470 irreducible k-points) on 32 vCPUs.", "Together these used 20 vCPU-hours."]}}